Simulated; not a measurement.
{"formula": "LaPt2SbAs", "space_group": "P4/nmm", "property": "relaxed structure and formation energy", "method": {"name": "r²SCAN", "program": "our DFT code", "known_error": "On compounds other than oxides and halides in our tests, it missed measured formation enthalpies by 0.06 eV per atom and volumes by 1.6% on average. Its competing phases and elements may have used any of our builds. Put on one zero, their energies agreed within 0.13 meV per atom in nine of ten, but about one magnetic run in fifty ended in another state."}, "notes": ["A learned potential took the relaxation's first steps, and DFT finished it. No distortion of lower symmetry was looked for, except any that an order of spins or orbitals brings, so the crystal may be unstable against one.", "The values with spin–orbit coupling rest on a further run, with no atom moved. All the others leave it out. In our tests on six compounds, our DFT code and VASP differed by 0.01 eV per atom on average in the coupling's effect on the formation energy.", "The hull is built from a list of measured and predicted phases of these elements, in the same method. Most of those were relaxed by a learned potential and then loosely by DFT, which in a few left the potential's cell as it was.", "In our tests the cohesive energies of 22 transition metals missed by 0.4 eV per atom on average, and a compound carries its elements' errors in proportion.", "The states at the Fermi level are averaged over about 0.1 eV.", "A label such as Pt1 counts that element's sites, in the structure's order.", "Our list of phases has no other structure of this formula, so none was compared."], "values": {"formation_energy_eV_per_atom": -1.039, "energy_above_hull_meV_per_atom": 42, "cohesive_energy_eV_per_atom": 5.18, "band_gap_eV": 0.0, "states_at_fermi_level_per_eV_per_atom": 0.28, "unenhanced_sommerfeld_coefficient_mJ_per_K2_per_mol_of_atoms": 0.66, "density_g_per_cm3": 11.27, "volume_Å3_per_atom": 21.38, "magnetic_order": "none", "formation_energy_with_spin_orbit_eV_per_atom": -1.012, "band_gap_with_spin_orbit_eV": 0.0, "states_at_fermi_level_with_spin_orbit_per_eV_per_atom": 0.29, "dimensions_of_bonding": 3, "is_polar": false, "nearest_neighbours_Å": {"Pt–As": 2.53, "Pt–Sb": 2.63, "La–As": 3.34}, "neighbours": {"La": "4 As at 3.34 Å, 9 Pt (1 at 3.46, 4 at 3.47 and 4 at 3.54 Å) and 4 Sb at 3.50 Å [1 more Sb at 3.94 Å]", "Pt1": "4 Sb at 2.67 Å, 4 Pt at 3.27 Å and 4 La at 3.47 Å", "Pt2": "4 As at 2.53 Å, 1 Sb at 2.63 Å and 5 La (1 at 3.46 and 4 at 3.54 Å)", "Sb": "5 Pt (1 at 2.63 and 4 at 2.67 Å) and 4 La at 3.50 Å [1 more La at 3.94 Å]", "As": "4 Pt at 2.53 Å and 4 La at 3.34 Å [AsPt₄La₄ triangular dodecahedron]"}, "lowest_mixture_of_other_formulas": [{"formula": "LaPtAs", "space_group": "P6_3/mmc", "share_of_atoms": 0.508, "formation_energy_eV_per_atom": -1.473, "structure_is_by_analogy": true}, {"formula": "PtSb2", "space_group": "Pa-3", "share_of_atoms": 0.3, "formation_energy_eV_per_atom": -0.53, "structure_is_from": "the Materials Project"}, {"formula": "La2Pt8As", "space_group": "Amm2", "share_of_atoms": 0.169, "formation_energy_eV_per_atom": -0.944, "structure_is_by_analogy": true}, {"formula": "PtAs2", "space_group": "Pa-3", "share_of_atoms": 0.023, "formation_energy_eV_per_atom": -0.592, "structure_is_from": "the Materials Project"}], "energy_above_that_mixture_meV_per_atom": 42}, "structure": {"origin_choice": 2, "cell": {"a": 4.619, "c": 10.025}, "sites": [["La", "2c", 0.25, 0.25, 0.2588], ["Pt", "2a", 0.75, 0.25, 0], ["Pt", "2c", 0.25, 0.25, 0.6038], ["Sb", "2c", 0.25, 0.25, 0.866], ["As", "2b", 0.75, 0.25, 0.5]], "relaxed_in": "r²SCAN", "before_relaxation": {"source": "a calculated one from the Open Quantum Materials Database", "space_group": "P4/nmm", "origin_choice": 2, "cell": {"a": 4.627, "c": 10.084}, "sites": [["La", "2c", 0.25, 0.25, 0.2601], ["Pt", "2a", 0.75, 0.25, 0], ["Pt", "2c", 0.25, 0.25, 0.6056], ["Sb", "2c", 0.25, 0.25, 0.8657], ["As", "2b", 0.75, 0.25, 0.5]]}}, "notes_on_the_results": {"notes": ["Through its 4 As, La shares a face with 1 Pt, edges with 4 La and 4 Pt, and corners with 4 La (La–As–La 87°) and 4 Pt. Through its 4 As, Pt2 shares a face with 1 La, edges with 4 La and 4 Pt, and corners with 4 La and 4 Pt (Pt–As–Pt 131°). That count leaves out Sb.", "The formation energy is relative to double hcp La, fcc Pt, rhombohedral Sb and black As (not its usual form).", "No lower state came from starting with parallel spins."]}, "run_times": {"relaxation_and_ground_state": ["The learned potential PET-MAD, first guess at the structure, which DFT may not use (10 atoms): 13 s on 4 vCPUs (AMD EPYC).", "Our DFT code, r²SCAN single point, 5 runs (10 atoms): from 12 s (144 k-points, light settings) to 27 s (432 k-points) on 4 vCPUs (AMD EPYC), summing to 91 s.", "Our DFT code, r²SCAN relaxation (10 atoms, 192 k-points, 6 steps): 11 s on 16 vCPUs (AMD EPYC).", "Our DFT code, r²SCAN single point with band energies (10 atoms, 196 k-points, bands at 121 k-points): 23 s on 16 vCPUs (Intel Xeon).", "Our DFT code, r²SCAN single point with density of states (10 atoms, 147 k-points, 1,176-point k-mesh for the density of states): 13 s on 16 vCPUs (AMD EPYC).", "Our DFT code, r²SCAN+SOC single point with density of states (10 atoms, 147 k-points, 1,176-point k-mesh for the density of states): 36 s on 16 vCPUs (AMD EPYC).", "Together these used 29 vCPU-minutes."]}}